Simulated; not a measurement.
{"property": "capture of carriers at a defect's level", "host": "4H-SiC", "formula": "SiC", "space_group": "P6_3mc", "defect": "Mg on a site of Si next to Sc on a site of Si", "symbol": "Mg_Si–Sc_Si", "level": "(+1/0)", "lies_on": "the hexagonal site of Si and the quasi-cubic site of Si", "series": ["Capture at the levels of Mg_Si–Sc_Si in 4H-SiC", "Capture at the (+1/0) level of Mg_Si in 4H-SiC, alone and with a neighbouring defect", "Capture at the (+1/0) level of Sc_Si in 4H-SiC, alone and with a neighbouring defect"], "method": "Every value is calculated by DFT, and not measured, in our plane-wave PAW DFT code. Each is under its method's name: the screened hybrid HSE06; DD-r²SCAN, which is r²SCAN with a share of 1/ε∞ = 0.151 of unscreened exact exchange; the middle-range hybrid HISS; or plain r²SCAN, whose gap is too narrow. The cell has 160 sites, on r²SCAN's lattice, with a shifted 2×2×2 k-mesh and smooth cutoffs centred on 390 eV (HSE06, DD-r²SCAN, HISS and r²SCAN). Each charge's start came from a search of many sites, shapes and spins in r²SCAN and HSE06, on an earlier build. HSE06 relaxed those starts. To find two states that a downhill path joins, one charge's structure is then given the other charge and relaxed. Each method relaxed both states at those spins, and followed each along the line through the minima, with closed shells kept unpolarised. Lower electronic states were searched for at both minima's structures, and not at the other points. The points take a looser SCF tolerance than the default, which moved a test's energy by under 0.2 meV. Where the carrier leaves its orbital on the defect, the difference of the two curves is extended as a straight line. Levels have Kumagai and Oba's correction (Phys. Rev. B 89, 195205), and count from that method's own band edges. The ions beyond the cell are added, as a second vibration that a point charge displaces, to the relaxation energies, Huang–Rhys factors, light, barriers and cross-sections. Cross-sections follow Alkauskas, Yan and Van de Walle (Phys. Rev. B 90, 075202), on each method's anharmonic curves. All take HSE06's electron–phonon coupling with the bands within 26 meV of the edge, uncorrected for the cell's charge, and a point charge's Sommerfeld factor at HSE06's harmonic mean mass. That analysis is by our own code. There is no spin–orbit coupling, dispersion term, vibrational entropy or narrowing of the gap by vibrations.", "lab_check": {"result": "This kind missed most of the marks that were set before it was compared with measurements. Only its levels passed. The figures are HSE06's, mostly for Si, Ge and GaN, and no gate oxide or silicon nitride was checked.", "levels": "Passed in HSE06 and DD-r²SCAN, and missed in the other two. 55 of 57 were found, and missed by 0.13 eV on average (10% of the gap), and by up to 0.67. DD-r²SCAN's missed by 0.13, HISS's by 0.18 and r²SCAN's by 0.28. Differences within a host missed by 0.14 eV, which is 90% of their mean size, though those over 0.2 eV had the right sign in 93% of pairs. The only three in oxides (Ga₂O₃ and ZnO) were all about 0.4 eV too shallow (34 to 71% of their depth). HSE06's gaps of GaN and AlN are 8% too narrow, and the other hybrids' 5 to 16% too wide. Oxides' gaps may be further off.", "relaxation_energies": "Missed. 20 were too large by 0.17 eV on average (53% of the measured mean), as an offset and not a factor, and the other hybrids' were larger still. In GaN about 0.07 eV of that comes from how the measured ones are defined. Changes within a host were good to 28%, and those over 0.1 eV had the right sign in 96% of pairs. Ten phonon energies were 37% too low, largely as they leave out the ions beyond the cell.", "light": "Missed. All 16 energies were too low, by 0.45 eV on average (17%; DD-r²SCAN's missed by 12% and HISS's by 11%) and by up to 1.3 in ZnO, though changes over 0.2 eV within a host all had the right sign. Ten widths in GaN were within 11% on average, but their order was unreliable.", "cross_sections": "Missed badly. 30 of 44 got a value. The 16 that release under three times their relaxation energy were off by a median factor of 10, and by up to 10⁵. The other 14 were off by a median factor of about 6,000, and by up to 10¹⁰ or more, nearly all too low, as were all 7 at attractive centres.", "barriers": "Missed. The cross-sections' own had a value for only 11, which missed by 0.02 eV on average, or as much as their size. Of the 16 classical barriers on the curves, 8 were under 0.1 eV, and the rest were 0.12 to 2.3 eV. So a high barrier or a small cross-section here doesn't show that the real capture is slow."}, "known_error": "A random sample, of 69 levels of 25 defects, was repeated in HSE06 in a cell about twice as large, at one k-point. In gaps over 2 eV the levels moved by 0.3% of the gap on average, the relaxation energies by 1.5% of their mean and the barriers by 5% of theirs. In narrower gaps those were 1.3%, 7% and 27%, the last mostly in a few cases. Cross-sections typically moved under twofold, but at worst by over 10⁵ (in Ge). By the later, fuller set of those repeats, about one in nine distances between the minima, and one in seven Huang–Rhys factors, moved by 10% or more. Searching 26 crossings in all coordinates changed their barriers by about 20% of their mean, and lowered 5 by over 0.1 eV. In a small cell, VASP's HSE06 repeated 172 sums of the two relaxation energies to 0.3% of their mean in the wider gaps, and to 0.5% in the narrower. In one more it ended in another electronic state, and was 55% higher. A barrier that rests on an extended curve is rough. Searching 61 defects again, with three times the random moves, found a lower state at 7 of their 183 stable charges (4%).", "definitions": "Q is the mass-weighted distance along the straight line from the higher charge's minimum (x = 0) to the lower's (x = 1). A charge's relaxation energy is its energy at the other's structure above its own minimum. Its phonon energy is from the cell's curvature along Q about that minimum, and its Huang–Rhys factor counts the phonons in its relaxation. A barrier on the curves is the least classical energy at which the two states meet, with the carrier at its band's edge. Tunnelling or a crossing off the line can make a real activation energy far lower, and a repulsive centre's field adds to it. Marcus's is (released − λ)²/4λ, for the mean relaxation energy λ, where the two are within twofold. A capture is inverted if it releases more than the final charge's relaxation energy. Light's energies are vertical ones, between the level and that band's edge. They're given where they lie in the gap and both charges keep the carrier on the defect, and don't show that it glows. A width is at half height, for a Gaussian. It takes one vibration along the line for all those in the cell, and so is narrower than they would give wherever soft and stiff ones both take part. A cross-section is for direct capture by many phonons alone, into one final structure, and is the coefficient over √(3kT/m), with the density-of-states mass. It leaves out capture through excited or hydrogen-like states, other vibrations, Auger capture and light, so a real one can be far larger. The carrier is taken to be in its band, though many oxides trap holes by themselves. A host's atom between the sites, with an empty site beside it, has sometimes just swung aside by about 1 Å, with its bonds whole. A small v is a vacancy.", "notes_with_values_in_HSE06_unless_they_name_another_method": ["Some of these results are doubtful; see the notes after them."], "band_gap_eV": {"HSE06": 3.14, "DD-r²SCAN": 3.5, "HISS": 3.68, "r²SCAN": 2.61}, "level_above_valence_band_eV": {"HSE06": 0.16, "DD-r²SCAN": 0.32, "HISS": 0.37, "r²SCAN": -0.09}, "distance_between_the_minima_u½Å": {"HSE06": 1.38, "DD-r²SCAN": 1.41, "HISS": 1.42, "r²SCAN": 1.22}, "longest_move_of_an_atom_Å": {"HSE06": 0.15, "DD-r²SCAN": 0.16, "HISS": 0.15, "r²SCAN": 0.13}, "part_of_each_relaxation_energy_from_ions_beyond_the_cell_eV": 0.09, "states": [{"charge": 1, "net_spin_μB": 4, "structure_in_HSE06": "One Mg lies on a 4-fold site of Si, with 4 C at 2.09 to 2.14 Å. One Sc lies on a 4-fold site of Si, with 5 C at 2.09 to 2.88 Å. Those two atoms are 3.24 Å apart.", "relaxation_energy_eV": {"HSE06": 0.35, "DD-r²SCAN": 0.39, "HISS": 0.5, "r²SCAN": 0.16}, "phonon_energy_meV": {"HSE06": 38, "DD-r²SCAN": 39, "HISS": 43, "r²SCAN": 28}, "Huang_Rhys_factor": {"HSE06": 7.7, "DD-r²SCAN": 8.5, "HISS": 10.0, "r²SCAN": 3.3}}, {"charge": 0, "net_spin_μB": 3, "structure_in_HSE06": "One Mg lies on a 4-fold site of Si, with 4 C at 2.08 to 2.13 Å. One Sc lies on a 4-fold site of Si, with 4 C at 2.10 to 2.15 Å. Those two atoms are 3.15 Å apart.", "relaxation_energy_eV": {"HSE06": 0.43, "DD-r²SCAN": 0.47, "HISS": 0.54, "r²SCAN": 0.26}, "phonon_energy_meV": {"HSE06": 40, "DD-r²SCAN": 41, "HISS": 44, "r²SCAN": 34}, "Huang_Rhys_factor": {"HSE06": 9.4, "DD-r²SCAN": 10.0, "HISS": 11.0, "r²SCAN": 5.7}}], "electron_capture": {"reaction": "Mg_Si–Sc_Si(+1) + e⁻ → Mg_Si–Sc_Si(0)", "centre": "attractive", "energy_released_eV": {"HSE06": 2.98, "DD-r²SCAN": 3.19, "HISS": 3.31, "r²SCAN": 2.7}, "barrier_rests_on_an_extended_curve_in": "HSE06, DD-r²SCAN, HISS and r²SCAN", "barrier_on_the_curves_eV": {"HSE06": "over 2.5", "DD-r²SCAN": "over 2.5", "HISS": "over 2.5", "r²SCAN": "over 2.5"}, "Marcus's_barrier_eV": {"HSE06": "over 2.5", "DD-r²SCAN": "over 2.5", "HISS": "over 2.5", "r²SCAN": "over 2.5"}, "emitted_light_eV": {"HSE06": 2.54, "DD-r²SCAN": 2.71, "HISS": 2.76, "r²SCAN": 2.44}, "its_width_at_0_K_eV": {"HSE06": 0.36, "DD-r²SCAN": 0.38, "HISS": 0.41, "r²SCAN": 0.29}, "doubts_on_the_cross_section": "In HSE06 the capture releases over three times its relaxation energy, where one vibration gives far too little, and other routes usually take over. An attractive centre often captures much faster through its hydrogen-like states.", "direct_multiphonon_cross_section_at_300_K_cm²": {"HSE06": "under 1e-24", "DD-r²SCAN": "under 1e-24", "HISS": "under 1e-24", "r²SCAN": "under 1e-24"}, "in_HSE06": {"coupling_eV_per_u½Å": 0.023, "coupling_taken_at": "Mg_Si–Sc_Si(0)", "Sommerfeld_factor_at_300_K": 9.5}}, "hole_capture": {"reaction": "Mg_Si–Sc_Si(0) + h⁺ → Mg_Si–Sc_Si(+1)", "centre": "neutral", "energy_released_eV": {"HSE06": 0.16, "DD-r²SCAN": 0.32, "HISS": 0.37, "r²SCAN": -0.09}, "barrier_on_the_curves_eV": {"HSE06": 0.04, "DD-r²SCAN": 0.01, "HISS": 0.01}, "Marcus's_barrier_eV": {"HSE06": 0.03, "DD-r²SCAN": 0.01, "HISS": 0.01, "r²SCAN": 0.11}, "absorbed_light_that_frees_the_carrier_eV": {"HSE06": 0.6, "DD-r²SCAN": 0.79, "HISS": 0.92, "r²SCAN": 0.17}, "direct_multiphonon_cross_section_at_300_K_cm²": {"HSE06": 4.9e-15, "DD-r²SCAN": 1.7e-14, "HISS": 1.1e-14, "r²SCAN": 6.6e-17}, "its_range_among_the_hybrids_in_decades": 0.5, "in_HSE06": {"coupling_eV_per_u½Å": 0.044, "coupling_taken_at": "Mg_Si–Sc_Si(+1)", "Sommerfeld_factor_at_300_K": 1.0, "coefficient_at_300_K_cm³_per_s": 4.4e-08, "cross_section_cm²": {"150 K": 6.7e-15, "450 K": 4.1e-15}, "its_activation_energy_near_300_K_eV": -0.01}}, "agreement_between_methods": {"the_level_lies": {"in the gap's lower half": "HSE06, DD-r²SCAN and HISS", "outside the gap": "r²SCAN"}, "the_lower_barrier_on_the_curves_is": {"the hole's": "HSE06, DD-r²SCAN, HISS and r²SCAN"}, "the_electron's_capture_is": {"inverted": "HSE06, DD-r²SCAN, HISS and r²SCAN"}, "the_hole's_capture_is": {"not inverted": "HSE06, DD-r²SCAN, HISS and r²SCAN"}, "range_of_λ_among_the_hybrids_as_percent_of_its_mean": 29}, "atoms_in_HSE06": {"orbital_that_takes_the_carrier": "By Löwdin's projections at x = 0.5 and one k-point, which can make like atoms differ, it has 43% on C7 (mostly p), 10% on Sc1 (mostly d), 5% on C10 (mostly p) and 5% on C9 (mostly p), and 9% on the half of the atoms that is furthest from the defect.", "bonds_and_near_distances_that_change_most_Å_from_+1_to_0": ["C8–Sc1 2.875 → 3.002", "C7–Sc1 2.154 → 2.106", "Si1–C7 1.884 → 1.837", "Si3–C7 1.865 → 1.827", "Si2–C7 1.865 → 1.827", "C6–Mg1 2.141 → 2.113"], "columns": "atom | place at x = 0, in Å from the defect's middle | move to x = 1, in Å | moments at x = 0 and 1, in μB | Bader charges likewise", "nearest_atoms": ["Mg1 | 0.81 0.46 1.33 | 0.04 0.02 0.02 | 0.18 0.17 | 1.60 1.60", "Sc1 | -0.81 -0.46 -1.33 | 0.07 0.04 0.10 | 0.18 0.08 | 1.79 1.79", "C1 | -0.73 1.56 -1.82 | -0.01 0.02 -0.02 | 0.02 0.00 | -2.74 -2.78", "C2 | 0.99 -1.42 -1.82 | 0.01 -0.02 -0.02 | 0.02 0.00 | -2.74 -2.78", "C3 | -0.95 -0.55 0.82 | 0.03 0.02 0.09 | 0.45 0.48 | -2.32 -2.31", "C4 | 2.56 -0.55 0.67 | 0.01 -0.01 -0.01 | 0.41 0.41 | -2.50 -2.49", "C5 | 0.80 2.49 0.67 | 0.00 0.01 -0.01 | 0.41 0.41 | -2.50 -2.49", "C6 | 0.79 0.45 3.47 | 0.00 0.00 -0.01 | 0.35 0.29 | -2.56 -2.63", "C7 | -2.61 -1.51 -1.86 | 0.13 0.07 0.04 | 0.45 0.01 | -2.35 -2.76", "C8 | -0.75 -0.43 -4.20 | 0.00 0.00 -0.03 | 0.02 0.00 | -2.82 -2.84", "Si1 | -2.34 -1.35 -3.72 | 0.01 0.01 0.07 | 0.04 0.00 | 2.85 2.86", "Si2 | -2.31 -3.18 -1.10 | -0.01 0.06 -0.04 | 0.04 0.00 | 2.87 2.88", "Si3 | -3.91 -0.41 -1.10 | 0.05 -0.04 -0.04 | 0.04 0.00 | 2.87 2.88", "C9 | -3.85 -4.02 -1.75 | 0.00 -0.01 0.01 | 0.06 0.01 | -2.81 -2.86", "C10 | -5.41 -1.32 -1.75 | -0.01 0.01 0.01 | 0.05 0.00 | -2.81 -2.86"]}, "curves_in_HSE06": {"columns": "x | Q in u½Å | the cell's energy in eV above its own minimum, of Mg_Si–Sc_Si(+1) | of Mg_Si–Sc_Si(0). Brackets mark a point that the curve leaves out, as one charge's electrons are changing their state there or before it, and a dash one that wasn't obtained.", "points": ["-2.72 | -3.75 | 2.593 | –", "-2.00 | -2.76 | 1.399 | –", "-1.32 | -1.82 | 0.606 | –", "-0.67 | -0.92 | 0.152 | (0.656)", "0.00 | 0.00 | 0.000 | 0.345", "0.25 | 0.35 | 0.020 | 0.198", "0.50 | 0.69 | 0.077 | 0.089", "0.75 | 1.04 | 0.164 | 0.023", "1.00 | 1.38 | 0.265 | 0.000", "1.62 | 2.24 | (0.436) | 0.143", "2.27 | 3.14 | – | 0.603", "2.94 | 4.05 | – | 1.402", "3.63 | 5.01 | – | 2.601"]}, "host_crystal": {"primitive_cell_Å": ["3.0779 0.0000 0.0000", "-1.5390 2.6655 0.0000", "0.0000 0.0000 10.0772"], "supercell_matrix": [[0, 4, 0], [2, -1, -1], [-5, -2, 0]], "nearest_image_Å": 12.3, "means_over_directions_in_r²SCAN": {"optical_permittivity": 6.64, "static_permittivity": 10.0, "mean_longitudinal_optical_phonon_meV": 121}, "masses_of_one_band_and_valley_in_HSE06": {"electron": {"density_of_states": 0.35, "harmonic_mean": 0.34}, "hole": {"density_of_states": 1.6, "harmonic_mean": 0.68}}}, "notes_on_the_results": {"notes_with_values_in_HSE06_unless_they_name_another_method": ["In the search for starts Mg_Si–Sc_Si(+1) had another spin within 0.1 eV, so its spin is undecided.", "In r²SCAN the search's lowest Mg_Si–Sc_Si(+1) had a net spin of 2 μB, but that method's values here are at HSE06's spin.", "This Mg_Si–Sc_Si(0) lies 0.02 eV above the lowest that was found at that charge. The level between the two charges' lowest states is at 0.14 eV from the valence band's edge.", "In the search for starts Mg_Si–Sc_Si(0) had another spin within 0.1 eV, so its spin is undecided.", "In r²SCAN the search's lowest Mg_Si–Sc_Si(0) had a net spin of 1 μB, but that method's values here are at HSE06's spin.", "In r²SCAN the level lies outside the gap, so one of the two charges would give up its carrier to a band."]}, "run_times": ["HSE06 relaxation and search for lower electronic states in our DFT code, 3 runs (160 atoms): 30 to 34 s each on one H100.", "HSE06 in our DFT code: both charges' relaxations, the points of both curves, and the searches for lower electronic states (160 atoms): 255 s on one H100.", "HSE06 relaxation of the perfect supercell, and band edges in the primitive cell, in our DFT code (160 atoms): 12 s on one H200.", "HSE06 electron–phonon couplings with the band edges in our DFT code (160 atoms): 124 s on one H100.", "DD-r²SCAN in our DFT code: both charges' relaxations, the points of both curves, and the searches for lower electronic states (160 atoms): 287 s on one H100.", "DD-r²SCAN relaxation of the perfect supercell, and band edges in the primitive cell, in our DFT code (160 atoms): 15 s on one H100.", "HISS in our DFT code: both charges' relaxations, the points of both curves, and the searches for lower electronic states (160 atoms): 289 s on one H100.", "HISS relaxation of the perfect supercell, and band edges in the primitive cell, in our DFT code (160 atoms): 33 s on one H200.", "r²SCAN in our DFT code: both charges' relaxations, the points of both curves, and the searches for lower electronic states (160 atoms): 1,060 s on 32 vCPUs (Intel Xeon 6975P-C).", "r²SCAN relaxation of the perfect supercell, and band edges in the primitive cell, in our DFT code (160 atoms): 17 s on 32 vCPUs (AMD EPYC)."]}